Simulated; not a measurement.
{"formula": "Li2CrP2O7", "space_group": "P2_1", "property": "Bader charges", "method": {"name": "r²SCAN+U (U = 1 eV on Cr), with Bader's analysis of the density", "program": "our DFT code", "known_error": "In our tests on over 100 crystals, our DFT code's and VASP's mean charges of an element differed by 0.01 e in the median, and by about 0.3 e at most, in perchlorates, where our DFT code's match a calculation with all the electrons."}, "notes": ["Sites are numbered by element in the order of the structure's list, and are given only where an element's atoms differ by 0.05 e or more.", "A Bader charge is not an oxidation state: in a salt it's usually smaller, and in an alloy it also counts how the atoms share the space.", "Our own script averages the atoms' charges, and gives any maximum of the density on a bond between two like atoms of a non-metal or metalloid to those atoms.", "The remaining notes are on the crystal's structure and ground state.", "In our tests on oxides, the gap in r²SCAN with a U missed measured ones by 0.5 eV on average, and was about as often too wide as too narrow.", "r²SCAN+U can choose the wrong magnetic order, or give one to a crystal that really has none."], "caution": "The crystal's structure or ground state is in some doubt; see the notes after the results.", "structure": {"cell": {"a": 5.279, "b": 8.479, "c": 7.025, "beta": 110.07}, "sites": [["Li", "2a", 0.0864, 0, 0.3655], ["Li", "2a", 0.26, 0.824, 0.0988], ["Cr", "2a", 0.042, 0.1422, 0.7323], ["P", "2a", 0.3264, 0.4378, 0.0706], ["P", "2a", 0.3328, 0.3423, 0.4783], ["O", "2a", 0.1283, 0.3567, 0.8824], ["O", "2a", 0.1379, 0.4762, 0.4713], ["O", "2a", 0.2037, 0.5941, 0.1042], ["O", "2a", 0.2233, 0.1868, 0.526], ["O", "2a", 0.3323, 0.3188, 0.2511], ["O", "2a", 0.3836, 0.873, 0.383], ["O", "2a", 0.3921, 0.9532, 0.934]], "relaxed_in": "r²SCAN+U (U = 1 eV on Cr)", "starting_structure": "a calculated one from the Materials Project"}, "values": {"mean_charges_e": {"Li": 0.91, "Cr": 1.54, "P": 3.89, "O": -1.59}, "charges_of_unlike_sites_e": {"O1": -1.59, "O2": -1.57, "O3": -1.57, "O4": -1.57, "O5": -1.62, "O6": -1.61, "O7": -1.59}, "mean_basin_volumes_Å3": {"Li": 3.3, "Cr": 11.8, "P": 2.8, "O": 17.1}}, "ground_state": {"method": "r²SCAN+U", "program": "our DFT code", "energy_above_hull_meV_per_atom": 45, "magnetic_order": "ferromagnetic", "kind_of_order_is_decided_in_this_method": false}, "notes_on_the_results": {"notes": ["The basins leave out 3% of the cell, where the density is under 0.001 electrons per bohr³.", "The remaining notes are on the crystal's structure and ground state.", "Another structure of this formula, one from the Materials Project in space group C2/c, lies 23 meV per atom below the crystal.", "The magnetic order is undecided, since the lowest states are too close to rank with confidence.", "The gap depends on the order: in r²SCAN+U and on the same k-points, another state, with opposed spins and no net moment, has a gap that is 0.12 eV wider."]}, "run_times": {"this_property": ["Our DFT code, r²SCAN+U single point with Bader charges (24 atoms, 144 k-points, spin-polarised): 85 s on 16 vCPUs (Intel Xeon)."]}}